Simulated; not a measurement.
{"fragment": "CH3OH", "formula": "CH4O", "covered_by": "Me-amd*, 4 in the cell, or 2.5 a nm²", "abbreviations": {"Me-amd": "N,N'-dimethylacetamidinate, C4H9N2"}, "face": "Rh(111)", "about": "Part of a network of reactions for the thermal atomic layer deposition of Rh on itself. The slab was cut from the crystal at rev-vdW-DF2's lattice (a = 3.811 Å), and is 6.6 Å thick, with its lowest 50% of atoms held. In rev-vdW-DF2's tests of this slab with Cl, CO and an adatom, a finer k-mesh than the energies' moved an energy of adsorption by up to 0.01 eV (0.6%), a wider cell (where the site was the same) by 0.04 eV (2.1%), and more held layers by 0.06 eV (3.0%), where the percentages are of those energies' mean size. The clean slab has no moment in rev-vdW-DF2, but r²SCAN+rVV10 has a magnetic state that is 3 meV an atom lower, which isn't used.", "method": "Plane-wave PAW DFT in our DFT code. rev-vdW-DF2 made the structures and vibrations, from starts that learned potentials proposed, and r²SCAN+rVV10, optB88-vdW and RPBE are single points on those structures. optB88-vdW is close kin to rev-vdW-DF2, so their agreement shows little. RPBE has no dispersion, so it binds large fragments too weakly, to the slab and to each other. A star marks what is adsorbed. Energies are electronic, with no zero-point energy unless they say so. PET-MAD ran with D3 dispersion. The slab is Rh100, with its lowest 50 atoms held, in a cell of 1.57 nm² by 25 Å, with a dipole correction. Its k-mesh is 2×2 shifted for structures and 3×3 for energies, which are extrapolated from a Gaussian smearing of 0.2 eV. Each energy had a search for lower electronic states. rev-vdW-DF2's also tested for a magnet, and the other methods have spin only where it found one. In a bond or a structure the slab's atoms are marked (s) and the layer's (l), and z is from the slab's highest atom under the layer alone. Atoms count as bonded within 1.22 times the sum of their covalent radii plus 0.1 Å, and hollows of different stacking aren't told apart. Wavenumbers are with the slab held still, so by the reduced mass the stretch of a bond to one of its atoms is too low, by up to about half where that atom is much the lighter. The layer is held still too, so the stretch of a heavy atom's bond to one of its light atoms can be several times too low. The layer's copies are spectators, and whatever the equation names is added to them. Every structure has that same count, which stay whole on the slab but are arranged anew, and its energy is taken against the layer alone, as its own search arranged it, which needn't be the lowest way. What is added can squeeze the spectators into the rest of a small cell, which can cost more than on a wide face at this coverage. Only a metal atom that is added, bare or in a complex, may bond to spectators, and not if one of its ligands is their like. Any other bond to one counts as another species, and so as another step. Whether such a layer would form, or last at a process's temperature, isn't tested here.", "the_layer_alone_in_rev-vdW-DF2": {"copies_by_their_bonds": {"N to 1 Rh (×2)": 4}}, "known_errors": ["Against 9 binding energies of H, O and small molecules on Ru, Rh and Ir, derived from measurements, the mean absolute error was 0.33 eV (29% of the mean size) in rev-vdW-DF2, 0.49 (43%) in r²SCAN+rVV10, 0.33 (29%) in optB88-vdW and 0.29 (25%) in RPBE. In rev-vdW-DF2, all of them were too strong. RPBE's error is mostly that of NH₃ and two alkanes, which it binds too weakly or not at all. In rev-vdW-DF2, 7 differences between them of over 0.2 eV (0.61 on average) were 25% off, and 100% had the right sign. So rev-vdW-DF2 missed our pass mark (0.2 eV and 25%, with differences under 50% off and 85% right in sign). Trends between faces are barely tested. No measured case had a halogen, a precursor or a large ligand, or was on Mo or a compound.", "That check is of clean faces. Among spectators only two values were checked, water's binding among O on Ru and CO's barrier to burning among O on Rh (with 0.44 of a layer, against the measured 0.5), and the mean absolute error was 0.18 eV (20% of the mean size) in rev-vdW-DF2, 0.33 (37%) in r²SCAN+rVV10, 0.18 (21%) in optB88-vdW and 0.27 (30%) in RPBE. These are too few for a pass.", "A lower arrangement may exist. A fragment that is no step's reactant has seldom had such a start.", "Of 161 random states and tops on covered faces, a search twice as long from another seed found one lower by over 0.1 eV for 29 (18%), by 1.12 eV at most, and only a higher one for 25. It found one for 1 of the 2 that had none.", "In 14 random cases with no spin in the narrower cells, VASP's r²SCAN+rVV10 gave the saddles' heights over their two ends within 0.008 eV of this program's on average (1.0% of their mean size), and 0.04 eV at worst."], "search": "The learned potential PET-MAD relaxed 73 starts, and then 32 changes to the lowest. Some were set aside, as it bonded to a spectator (1 start). Another learned potential relaxed the lowest again. DFT relaxed 4 of the proposed structures.", "reaction": "CH3OH(g) → CH3OH*", "its_energy_eV": {"covered": {"rev-vdW-DF2": -0.74, "r²SCAN+rVV10": -0.82, "optB88-vdW": -0.84, "RPBE": -0.04, "range": "0.80 eV, 131% of their mean size (0.10 eV without RPBE)", "signs": "agree"}, "clean": {"rev-vdW-DF2": -0.66, "r²SCAN+rVV10": -0.82, "optB88-vdW": -0.7, "RPBE": -0.03}}, "rise_from_the_clean_face_eV": {"rev-vdW-DF2": -0.08, "r²SCAN+rVV10": 0.01, "optB88-vdW": -0.15, "RPBE": -0.01, "range": "0.16 eV, of values near zero (0.16 eV without RPBE)", "signs": "too near zero to tell"}, "in_rev-vdW-DF2": {"bonded": "no bond to the slab", "bonded_on_the_clean_face": "O to 1 Rh", "bonds_to_the_slab_Å": "none, and the nearest contact is 2.72 Å", "own_bonds_Å": {"C1–H2": 1.11, "C1–H3": 1.11, "C1–H4": 1.1, "C1–O5": 1.43, "O5–H6": 0.99}, "bader_charge_e": -0.09, "bader_charges_e": {"C1": 0.49, "H2": 0.01, "H3": -0.0, "H4": -0.01, "O5": -1.08, "H6": 0.52}, "work_function_eV": {"the_layer_alone": 3.09, "with_it": 3.25}, "wavenumbers_cm-1": "56 71 89 95 128 138 467 1008 1057 1131 1341 1410 1422 1445 2864 2911 2974 3316", "to_the_nearest_spectators_Å": ["O5–H(l) 2.59", "O5–H(l) 2.85", "H2–C(l) 2.96"], "structure_Å": "C1 0.00 0.00 3.35; H2 -0.66 0.70 2.80; H3 1.03 0.17 3.00; H4 -0.06 0.23 4.43; O5 -0.40 -1.36 3.19; H6 -0.41 -1.55 2.22; H(l) -2.89 -0.62 3.17; H(l) 0.95 -3.84 3.57; C(l) -0.43 3.65 2.68"}, "notes": ["Some of the clean face's values are from a cell of another width.", "CH3OH* is bound differently on the clean face (O to 1 Rh), so the two faces' values are of unlike states."], "run_times": ["a search for a fragment's layers with the learned potential PET-MAD (220 atoms): 6,507 s on 16 vCPUs (AMD EPYC).", "anneals by molecular dynamics, and relaxations with a learned potential, and not DFT (160 atoms): 91 s on one shared H100.", "relaxations with a learned potential, and not DFT, 2 runs (160 to 166 atoms): 2 s each on one shared H100.", "rev-vdW-DF2 relaxation of a slab in our DFT code, 8 runs (160 to 166 atoms): 177 to 1,175 s each on 16 vCPUs (AMD EPYC, Intel Xeon).", "rev-vdW-DF2 single point on a slab in our DFT code, with a search for lower electronic states, 3 runs (160 to 166 atoms): 145 to 1,406 s each on 16 vCPUs (AMD EPYC, Intel Xeon).", "a search for a fragment's poses with the learned potential PET-MAD (106 atoms): 303 s on 16 vCPUs (AMD EPYC).", "a search for a fragment's poses among spectators with the learned potential PET-MAD (166 atoms): 754 s on 16 vCPUs (AMD EPYC).", "r²SCAN+rVV10 single point on a slab in our DFT code, with a search for lower electronic states, 2 runs (160 to 166 atoms): 364 to 426 s each on 16 vCPUs (AMD EPYC).", "optB88-vdW single point on a slab in our DFT code, with a search for lower electronic states, 2 runs (160 to 166 atoms): 123 to 139 s each on 16 vCPUs (AMD EPYC, Intel Xeon).", "RPBE single point on a slab in our DFT code, with a search for lower electronic states, 2 runs (160 to 166 atoms): 175 to 195 s each on 16 vCPUs (AMD EPYC, Intel Xeon).", "rev-vdW-DF2 force constants of an adsorbate by finite differences in our DFT code (166 atoms): 4,661 s on 16 vCPUs (Intel Xeon)."]}